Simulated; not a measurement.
{"formula": "Sr2HTeF", "space_group": "I-4m2", "property": "spin–orbit splittings at the band edges", "method": {"name": "r²SCAN with spin–orbit coupling", "program": "dft", "known_error": "In our tests on 11 semiconductors with no atom heavier than tellurium, r²SCAN's split-off energies were typically 5% under the measured ones (in Carrier and Wei, arXiv:cond-mat/0403409), while its gaps are usually too narrow, and its spin splittings have had only one test against measurement (Sakano et al., arXiv:1205.3005)."}, "notes": ["The bands, and so the gap, were made self-consistent with spin–orbit coupling, with no atom moved.", "Coordinates of k are in the reciprocal axes of the conventional cell.", "The remaining notes are on the crystal's structure and ground state.", "The gap in r²SCAN is typically 20 to 30% too narrow, by our tests."], "structure": {"cell": {"a": 4.166, "c": 13.081}, "sites": [["Sr", "4e", 0, 0, 0.3534], ["H", "2c", 0, 0.5, 0.25], ["Te", "2a", 0, 0, 0], ["F", "2d", 0, 0.5, 0.75]], "relaxed_in": "r²SCAN", "starting_structure": "a calculated one from the Alexandria database"}, "values": {"r²SCAN_gap_without_the_coupling_eV": 2.35, "r²SCAN_gap_with_the_coupling_eV": 2.31, "valence_top_at": "near k = (0.54, 0, 0.04)", "conduction_bottom_at": "zone-boundary point k = (0, 0, 1)", "valence_spin_splitting_meV": 10, "conduction_spin_splitting_meV": 0, "conduction_spin_splitting_coefficient_α_eV_Å": "under 0.05"}, "ground_state": {"method": "r²SCAN", "program": "dft", "energy_above_hull_meV_per_atom": 14, "magnetic_order": "none"}, "notes_on_the_results": {"notes": ["Without the coupling, neither edge is a threefold level that lies clear of the other bands, so no split-off energy is given.", "Spins at the valence edge: the band's two branches lie 10 meV apart. The edge is a valley away from the k-points at which time reversal makes them meet, so it has no linear coefficient.", "Spins at the conduction edge: the band's two branches lie within 1 meV of each other. Near the zone-boundary point k = (0, 0, 1) they have no splitting that is linear in k, or one with a coefficient under 0.05 eV Å."]}, "run_times": {"this_property": ["r²SCAN+SOC single point with band energies (5 atoms, 100 k-points, with a search for the band edges over many further k-points): 11 s on 16 vCPUs (Intel Xeon)."]}}